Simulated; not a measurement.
{"material": "amorphous SiO₂/largely crystalline HfO₂ with an oxide layer of Po, at 3.6×10¹⁴ cations/cm²", "family": "thinner and thicker dipole layers between amorphous silica and largely crystalline hafnia", "design": {"dopant": "Po", "codopant": null, "share": 50, "cations": 4}, "added_cations_1e14_per_cm2": {"Po": 3.63}, "method": "Learned potentials made this structure. NEP89 quenched the two films, and PET-MAD relaxed them, and then, with every mass set to 25 u, melted the middle of the stack at 5000 K, held it at 3200 K for 4.5 ps, cooled it to 1400 K in 9 ps and then to 100 K, and relaxed it. r²SCAN at 500 eV (PAW, Γ point, dipole correction) then relaxed it for up to 12 steps, towards 0.12 eV/Å. Atoms tagged 0 stayed where the potentials put them, and those tagged 2 moved as one body. The undoped stacks' and crystalline oxides' values were calculated beforehand in the DFT code, with the same PAW files. A threshold shift is the vacuum step of a blank, which is the same stack with a layer of HfO₂, less this stack's. The blank's layer has as many cations as this one. What HSE06 adds to the blank is taken from a blank with eight. No cell was tested for whether bonds still join the silica to the hafnia.", "check_against_measurements": "At this dose the method failed its check. With La, Al and Y, mean shifts from the blank were 0.165 V off, where predicting no shift gives 0.166, though the three came out in the measured order. From the stack with no layer, which wasn't the check's zero, they were 0.05 V off. The measured values were interpolated or scaled from other doses, and the other elements and quantities are unchecked at this one. No measured shift was compared for Po.", "limits": "There is no silicon channel, gate metal or fixed charge, and the layer was put at the interface by hand. The potentials have no explicit long-range electrostatics. PET-MAD's energies favour large dipoles more than r²SCAN's do, so it probably exaggerates differences between layers. The slab's free faces can set its gap. The melt's height is fixed by an assumed volume for each oxide, which the added thickness mostly repeats.", "note": "This is one small glass. Its step scatters from glass to glass by 0.6 to 1.2 V, depending on the layer, so only the mean of many is a prediction. A state's shares are as the DFT code divides it among the atoms, and another division would give other shares.", "zero_of_the_shifts": "The blank only adds HfO₂ to HfO₂, which should shift nothing, yet its vacuum step lies 0.21 ± 0.05 V from that of the stack with no layer, for an unknown cause. So the zero of these shifts is unsure by about that much, and those from the blank were mostly more negative than the measured ones.", "threshold_shift_of_all_cells_V": {"mean": -0.795, "standard_error": 0.072, "cells": 125, "mean_from_the_stack_with_no_layer": -0.567}, "r2SCAN": {"vacuum_step_hafnia_less_silica_eV": -1.012, "slab_gap_eV": 3.142, "highest_filled_state_shares": {"O": 0.96, "Si": 0.0, "Hf": 0.04, "Po": 0.0}, "lowest_empty_state_shares": {"O": 0.45, "Si": 0.0, "Hf": 0.08, "Po": 0.47}, "threshold_shift_V": -0.435, "largest_force_left_eV_per_angstrom": 0.086, "dopants": {"Po": {"effective_coordination_number": 3.69, "oxygen_bond_angstrom": 2.078, "share_of_its_oxygens_on_Si": 0.44, "share_of_its_oxygens_on_Hf": 0.69}}, "Si_O_Si_bridges": 44, "oxygens_on_one_Si": 9, "O_O_bonds": 0}, "structure_from_the_learned_potentials": {"cell_angstrom": [10.5, 10.5, 28.0], "elements": "O Si O O O O Si O O O Si O O Si O O Si Si Si O O Si O O O Si Si O Si O O O Si O O Si Si O O Si O Si O Si O O O O Si Si O O Si O O Si O O Si O O O O O O O Si O O O Si O O O Hf O O O O O Hf O O Hf O O Hf O O O Hf O O O Hf O O O Hf O Hf O O O O O O O O O O O Hf O O Hf Hf Hf O O Hf O O Hf Hf Hf Hf Hf Hf Hf O O O Hf Hf Hf O O O O O O Hf O O Po O O O O O Po O Po Po O", "tags": "010010001011001101110100101100110100100110001000000100100001011101101111112212221112112212212112212111222112122222112122222121222111111121111212111111111111", "positions_angstrom": [[7.891, 5.193, 6.307], [9.278, 1.827, 10.401], [6.822, 0.282, 8.037], [1.609, 0.13, 7.988], [1.853, 1.577, 10.24], [0.536, 1.276, 5.866], [8.693, 3.921, 6.972], [8.406, 7.182, 8.009], [3.814, 9.229, 11.822], [0.491, 7.145, 7.901], [8.846, 4.861, 10.026], [7.781, 1.795, 9.857], [2.058, 3.404, 5.358], [9.74, 7.282, 8.947], [9.939, 6.064, 10.02], [6.793, 8.452, 9.818], [4.563, 2.6, 8.246], [2.599, 8.506, 11.057], [2.525, 5.312, 11.727], [7.486, 5.664, 10.411], [5.439, 8.671, 7.74], [10.22, 9.472, 11.113], [3.94, 5.146, 5.219], [1.858, 6.798, 5.628], [2.729, 5.535, 10.076], [4.308, 0.776, 5.917], [6.427, 6.959, 10.427], [1.335, 9.515, 11.031], [6.03, 9.64, 8.891], [7.02, 7.79, 5.834], [8.394, 2.678, 13.527], [3.902, 1.36, 11.809], [7.302, 1.797, 8.303], [9.726, 8.702, 9.75], [4.41, 7.724, 5.473], [0.564, 7.515, 6.305], [8.411, 0.511, 18.506], [9.622, 7.086, 5.677], [4.414, 2.258, 5.169], [3.078, 2.394, 10.914], [9.634, 0.514, 11.303], [1.221, 1.483, 8.79], [6.127, 2.892, 8.344], [3.434, 6.524, 5.955], [3.968, 5.373, 12.598], [3.928, 3.719, 7.291], [5.436, 10.142, 5.56], [4.317, 1.161, 7.509], [8.194, 6.815, 6.428], [3.628, 3.622, 5.702], [8.135, 2.38, 7.019], [2.253, 7.188, 11.928], [0.884, 2.815, 6.287], [3.536, 6.479, 7.564], [10.129, 1.61, 9.05], [1.424, 10.497, 6.366], [8.848, 4.271, 8.532], [2.868, 0.084, 5.629], [5.616, 8.594, 6.124], [9.302, 5.85, 13.46], [0.703, 9.109, 6.047], [6.167, 7.273, 12.004], [2.541, 3.629, 11.717], [5.198, 10.472, 10.005], [10.112, 3.799, 6.198], [4.006, 2.83, 9.695], [3.597, 6.575, 9.176], [1.507, 2.741, 7.803], [5.146, 6.4, 9.634], [9.795, 8.569, 12.401], [4.755, 0.018, 11.58], [3.071, 8.076, 9.571], [4.797, 4.692, 17.588], [6.088, 8.436, 18.549], [10.063, 0.64, 21.302], [8.316, 10.024, 21.015], [1.865, 3.376, 18.24], [6.564, 9.702, 22.827], [8.314, 7.3, 20.823], [8.311, 2.05, 20.816], [4.839, 6.752, 18.479], [4.014, 6.909, 16.559], [4.438, 8.886, 14.726], [4.813, 8.554, 22.404], [6.28, 2.23, 15.978], [7.736, 4.223, 16.633], [1.312, 8.556, 22.408], [1.312, 4.778, 21.018], [6.791, 0.474, 19.107], [4.812, 10.025, 21.012], [8.312, 3.301, 22.402], [6.672, 5.688, 14.396], [8.314, 4.775, 21.015], [1.424, 6.269, 17.004], [8.443, 2.36, 15.478], [3.064, 2.009, 22.771], [3.068, 7.26, 22.78], [9.287, 0.542, 15.427], [6.563, 5.889, 21.306], [9.945, 6.71, 19.054], [8.388, 5.793, 15.389], [0.801, 2.361, 13.626], [4.811, 4.777, 21.016], [6.56, 7.261, 22.775], [6.562, 2.009, 22.769], [9.704, 4.045, 15.255], [1.525, 9.11, 15.099], [4.809, 7.302, 20.82], [9.61, 7.734, 15.257], [4.811, 2.051, 20.815], [10.059, 2.008, 22.774], [1.312, 10.026, 21.015], [3.062, 0.64, 21.3], [1.31, 7.304, 20.825], [3.094, 0.669, 19.169], [1.3, 7.318, 18.67], [8.314, 8.554, 22.406], [10.301, 9.478, 16.096], [3.062, 9.702, 22.828], [1.309, 2.053, 20.818], [4.811, 3.301, 22.401], [10.064, 9.7, 22.831], [10.06, 7.258, 22.784], [8.04, 7.552, 18.65], [10.062, 5.891, 21.309], [1.384, 1.546, 18.585], [1.311, 3.304, 22.404], [6.565, 0.638, 21.3], [3.062, 5.892, 21.308], [10.016, 3.794, 13.239], [3.752, 1.13, 14.481], [9.964, 0.766, 19.168], [2.667, 3.797, 15.518], [2.74, 4.802, 17.191], [4.837, 10.014, 18.708], [2.096, 2.029, 15.019], [6.562, 4.45, 22.829], [8.324, 1.838, 17.586], [8.671, 9.503, 17.864], [7.81, 6.9, 16.886], [1.093, 9.011, 17.65], [10.062, 4.449, 22.831], [3.1, 8.711, 16.346], [3.061, 4.45, 22.831], [1.283, 1.13, 16.628], [6.386, 3.289, 17.756], [6.64, 6.021, 19.191], [2.996, 6.006, 19.139], [3.495, 8.483, 18.512], [9.389, 3.498, 10.96], [4.383, 10.309, 16.823], [5.458, 0.174, 14.778], [5.904, 10.499, 12.709], [0.383, 7.197, 13.521], [5.102, 6.71, 13.633], [1.048, 5.239, 12.552]]}, "structure_after_r2SCAN": {"cell_angstrom": [10.5, 10.5, 28.0], "elements": "O Si O O O O Si O O O Si O O Si O O Si Si Si O O Si O O O Si Si O Si O O O Si O O Si Si O O Si O Si O Si O O O O Si Si O O Si O O Si O O Si O O O O O O O Si O O O Si O O O Hf O O O O O Hf O O Hf O O Hf O O O Hf O O O Hf O O O Hf O Hf O O O O O O O O O O O Hf O O Hf Hf Hf O O Hf O O Hf Hf Hf Hf Hf Hf Hf O O O Hf Hf Hf O O O O O O Hf O O Po O O O O O Po O Po Po O", "tags": "010010001011001101110100101100110100100110001000000100100001011101101111112212221112112212212112212111222112122222112122222121222111111121111212111111111111", "positions_angstrom": [[7.891, 5.193, 6.307], [9.268, 1.836, 10.4], [6.822, 0.282, 8.037], [1.609, 0.13, 7.988], [1.869, 1.564, 10.232], [0.536, 1.276, 5.866], [8.693, 3.921, 6.972], [8.406, 7.182, 8.009], [3.782, 9.247, 11.82], [0.491, 7.145, 7.901], [8.826, 4.869, 10.016], [7.775, 1.8, 9.854], [2.058, 3.404, 5.358], [9.74, 7.282, 8.947], [9.923, 6.07, 10.026], [6.795, 8.453, 9.807], [4.563, 2.6, 8.246], [2.563, 8.511, 11.07], [2.46, 5.326, 11.747], [7.465, 5.669, 10.391], [5.439, 8.671, 7.74], [10.188, 9.478, 11.101], [3.94, 5.146, 5.219], [1.858, 6.798, 5.628], [2.686, 5.561, 10.094], [4.308, 0.776, 5.917], [6.405, 6.963, 10.408], [1.301, 9.518, 11.041], [6.03, 9.64, 8.891], [7.02, 7.79, 5.834], [8.264, 2.766, 13.468], [3.913, 1.39, 11.799], [7.302, 1.797, 8.303], [9.712, 8.711, 9.732], [4.41, 7.724, 5.473], [0.564, 7.515, 6.305], [8.217, 0.593, 18.433], [9.622, 7.086, 5.677], [4.414, 2.258, 5.169], [3.069, 2.415, 10.91], [9.606, 0.516, 11.296], [1.221, 1.483, 8.79], [6.127, 2.892, 8.344], [3.434, 6.524, 5.955], [3.895, 5.387, 12.634], [3.928, 3.719, 7.291], [5.436, 10.142, 5.56], [4.317, 1.161, 7.509], [8.194, 6.815, 6.428], [3.628, 3.622, 5.702], [8.135, 2.38, 7.019], [2.222, 7.215, 11.979], [0.884, 2.815, 6.287], [3.536, 6.479, 7.564], [10.13, 1.62, 9.058], [1.424, 10.497, 6.366], [8.848, 4.271, 8.532], [2.868, 0.084, 5.629], [5.616, 8.594, 6.124], [9.196, 5.89, 13.445], [0.703, 9.109, 6.047], [6.129, 7.265, 11.98], [2.491, 3.64, 11.7], [5.199, 10.466, 10.01], [10.112, 3.799, 6.198], [4.003, 2.85, 9.693], [3.565, 6.577, 9.178], [1.507, 2.741, 7.803], [5.116, 6.401, 9.628], [9.747, 8.57, 12.377], [4.738, 0.03, 11.578], [3.038, 8.076, 9.586], [4.62, 4.732, 17.533], [5.892, 8.507, 18.461], [9.858, 0.74, 21.236], [8.11, 10.124, 20.95], [1.694, 3.433, 18.148], [6.358, 9.802, 22.761], [8.109, 7.4, 20.758], [8.105, 2.151, 20.75], [4.642, 6.816, 18.43], [3.791, 6.95, 16.512], [4.258, 8.937, 14.716], [4.607, 8.655, 22.339], [6.088, 2.321, 15.897], [7.576, 4.306, 16.568], [1.106, 8.656, 22.342], [1.106, 4.878, 20.952], [6.595, 0.562, 19.022], [4.607, 10.125, 20.947], [8.107, 3.402, 22.336], [6.502, 5.812, 14.398], [8.108, 4.876, 20.95], [1.207, 6.31, 16.926], [8.286, 2.434, 15.412], [2.858, 2.109, 22.706], [2.862, 7.361, 22.714], [9.098, 0.606, 15.35], [6.357, 5.989, 21.241], [9.741, 6.77, 19.001], [8.234, 5.867, 15.344], [0.667, 2.373, 13.558], [4.605, 4.877, 20.951], [6.354, 7.361, 22.709], [6.356, 2.11, 22.704], [9.599, 4.057, 15.236], [1.339, 9.118, 15.019], [4.603, 7.402, 20.754], [9.471, 7.809, 15.192], [4.605, 2.151, 20.75], [9.854, 2.108, 22.709], [1.107, 10.126, 20.949], [2.857, 0.74, 21.235], [1.104, 7.404, 20.76], [2.889, 0.749, 19.104], [1.091, 7.351, 18.602], [8.109, 8.654, 22.34], [10.128, 9.563, 16.047], [2.856, 9.802, 22.762], [1.104, 2.153, 20.752], [4.606, 3.402, 22.336], [9.859, 9.801, 22.765], [9.854, 7.359, 22.718], [7.84, 7.636, 18.595], [9.857, 5.992, 21.244], [1.19, 1.628, 18.537], [1.105, 3.404, 22.338], [6.359, 0.739, 21.234], [2.856, 5.992, 21.243], [9.922, 3.85, 13.219], [3.562, 1.181, 14.432], [9.76, 0.856, 19.1], [2.484, 3.855, 15.445], [2.568, 4.873, 17.106], [4.631, 10.076, 18.673], [1.915, 2.075, 14.991], [6.356, 4.55, 22.764], [8.128, 1.917, 17.512], [8.495, 9.585, 17.799], [7.678, 6.999, 16.82], [0.911, 9.037, 17.577], [9.856, 4.549, 22.766], [2.909, 8.769, 16.304], [2.855, 4.55, 22.766], [1.078, 1.124, 16.578], [6.221, 3.367, 17.658], [6.452, 6.103, 19.116], [2.791, 6.073, 19.068], [3.3, 8.553, 18.452], [9.36, 3.508, 10.95], [4.182, 10.393, 16.79], [5.244, 0.226, 14.771], [5.84, 10.493, 12.755], [0.273, 7.244, 13.546], [4.978, 6.811, 13.558], [0.975, 5.268, 12.558]]}, "run_times": ["melt and quench of 2 cells with the learned potential PET-MAD, 64 runs (156 atoms): 1,996 to 5,693 s each on 4 vCPUs (AMD EPYC, Intel Xeon).", "r²SCAN relaxation, 128 runs (156 atoms): 351 to 2,498 s each on 16 vCPUs (AMD EPYC, Intel Xeon).", "HSE06 single point, 4 runs (156 atoms): 860 to 1,402 s each on 16 vCPUs (AMD EPYC, Intel Xeon)."]}